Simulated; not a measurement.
{"formula": "K4Pa3NbO12", "space_group": "Im-3m", "property": "refractive index and optical absorption", "method": {"name": "r²SCAN by independent particles, moved to HSE06's gap, without excitons, local fields, phonons or spin–orbit coupling", "program": "dft", "known_error": "In our tests on 54 crystals with direct gaps over 1.2 eV, it missed the refractive index measured below the gap by 3% on average, while Abbe numbers were about a quarter too high, and absorption near the edge was often only half the measured."}, "notes": ["If p, d or f levels of Pa form a band edge, spin–orbit coupling mixes them, which can brighten a weak or forbidden transition, though not one that parity forbids. r²SCAN misplaces the f levels of Pa, so the transitions from or to them are unreliable.", "The onsets share the error of HSE06's gap. In our three tests on gaps that end in an empty f level, HSE06 without spin–orbit coupling lay 0 to 1.1 eV above the measured optical gap.", "The remaining notes are on the crystal's structure and ground state.", "Few compounds of Pa have been made, so a missing competing phase is likelier than usual.", "Where empty 5f levels set the gap, that in r²SCAN can be far narrower than a hybrid functional's, and we haven't tested it against measurement.", "With spin–orbit coupling a gap in r²SCAN is usually too narrow, so it needn't be nearer the real one than the gap without."], "caution": "Some of these results are doubtful; see the notes after them.", "values": {"refractive_index_at_long_wavelengths": 1.99, "electronic_permittivity": 3.97, "refractive_index_at_589_nm": 2.04, "abbe_number": 29, "onset_of_direct_absorption_at_1_per_μm_eV": 5.12, "onset_above_band_gap_eV": 0.34, "onset_of_direct_absorption_at_10_per_μm_eV": 5.29, "direct_absorption_at_589_nm_per_μm": 0, "efficiency_of_an_ideal_solar_cell_0.5_μm_thick_by_direct_absorption_percent": 0.0}, "structure": {"cell": {"a": 8.538}, "sites": [["K", "8c", 0.25, 0.25, 0.25], ["Pa", "6b", 0, 0.5, 0.5], ["Nb", "2a", 0, 0, 0], ["O", "12d", 0.25, 0, 0.5], ["O", "12e", 0.2378, 0, 0]], "relaxed_in": "r²SCAN", "starting_structure": "a calculated one from the Alexandria database"}, "ground_state": {"method": "r²SCAN", "program": "dft", "energy_above_hull_meV_per_atom": 26, "magnetic_order": "none"}, "notes_on_the_results": {"notes": ["Every transition is moved up by 1.35 eV, which makes the least direct gap 4.93 eV, as in HSE06. The band gap in HSE06 is 4.79 eV, and without phonons nothing is absorbed between the two. The calculated cell is nearly 4 copies of a smaller one, whose bands it folds together, so the least direct gap here may be an indirect gap of that smaller cell.", "The transition across r²SCAN's least direct gap, at H in this cell's folded zone, is forbidden or nearly so: its Kane energy 2|p|²/m is under 0.01 eV. The first transition at that point whose mean Kane energy is 1 eV or more lies 0.39 eV higher.", "Up to 12 eV, the mean ε₂, smoothed by 0.1 eV, has 5 peaks, of which the lowest in energy and the most prominent are 7.3 at 5.7 eV, 4.1 at 8.6 eV, 4.6 at 9.5 eV and 4.8 at 10.4 eV.", "Spin–orbit coupling, which is left out, narrows the band gap by 0.26 eV, and may move the onsets by as much."]}, "run_times": {"this_property": ["HSE06 single point with band energies (20 atoms, 3×3×3 k-mesh, bands at 4 k-points): 37 s on 16 vCPUs (AMD EPYC).", "r²SCAN single point with independent-particle optics (20 atoms, 4×4×4 k-mesh, 186 bands, k·p interpolation between the k-points): 58 s on 4 vCPUs (Intel Xeon).", "r²SCAN single point with independent-particle optics (20 atoms, 4×4×4 k-mesh, 1 k-point for the optics, 78 empty bands): 27 s on 4 vCPUs (Intel Xeon).", "Together these used 16 vCPU-minutes."]}}